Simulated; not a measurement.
{"formula": "SmS", "space_group": "Fm-3m", "property": "the elastic constants, and the bulk, shear and Young's moduli, in a hybrid", "method": {"name": "small strains in a hybrid, starting from the crystal as relaxed in r²SCAN0", "program": "dft", "run_in": "r²SCAN0", "as_run": ["The DFT code strained the relaxed crystal in r²SCAN0. Its stresses aren't corrected for its coarse k-mesh, since r²SCAN may not hold this insulator's state."], "in_general": "The crystal is strained slightly along each independent direction, in the hybrid that relaxed it and its own magnetic order. Each cell's atoms are relaxed on a coarse k-mesh, and r²SCAN's change of stress on a fine one corrects for that, except in a magnetic or correlated insulator, or where a strain nearly closes r²SCAN's gap. The moduli are Hill's means at 0 K. The DFT code relaxes the crystal and each strained cell's atoms, and gives the stresses. Our own scripts combine them and fit the constants.", "caveats": ["Its ground states have the 4f electrons of Sm in the valence, without multiplets, so a moment is a spin moment alone. The real Sm²⁺ ion has no moment in its ground state, since its orbital moment cancels its spin. So the magnetic order here isn't real, though in our tests with r²SCAN+U it moved the gap by 0.5 eV."]}, "caution": "Some of these results are doubtful; see the notes after them.", "values": {"bulk_modulus_in_GPa": 53, "shear_modulus_in_GPa": 37, "Young's_modulus_in_GPa": 89}, "structure": {"cell": {"a": 5.998}, "sites": [["Sm", "4a", 0, 0, 0], ["S", "4b", 0.5, 0.5, 0.5]], "relaxed_in": "r²SCAN0", "starting_structure": "a measured one from the Crystallography Open Database"}, "notes_on_the_results": {"notes": ["The DFT code strained the relaxed crystal in r²SCAN0. Its stresses aren't corrected for its coarse k-mesh, since r²SCAN may not hold this insulator's state.", "Elastic constants in GPa (atoms relaxed under strains of about 1%, averaged over magnetic domains): C₁₁ = 128, C₁₂ = 14.9, C₄₄ = 27.1.", "A polycrystal, by Hill's mean: bulk modulus 52.7 GPa, shear modulus 36.6 GPa, Young's modulus 89.1 GPa, Poisson's ratio 0.22."]}, "run_times": {"this_calculation": ["r²SCAN0 relaxation in a fixed cell for the elastic constants, 5 runs (2 atoms, 9×9×9 k-mesh, spin-polarised, 1 step): 3.7 to 10 min each on 16 vCPUs (AMD EPYC), summing to 41 min."]}}